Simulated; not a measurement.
{"material": "amorphous SiO₂/largely crystalline HfO₂ with an oxide layer of Pm, at 10.9×10¹⁴ cations/cm²", "family": "thinner and thicker dipole layers between amorphous silica and largely crystalline hafnia", "design": {"dopant": "Pm", "codopant": null, "share": 50, "cations": 12}, "added_cations_1e14_per_cm2": {"Pm": 10.88}, "method": "Learned potentials made this structure. NEP89 quenched the two films, and PET-MAD relaxed them, and then, with every mass set to 25 u, melted the middle of the stack at 5000 K, held it at 3200 K for 4.5 ps, cooled it to 1400 K in 9 ps and then to 100 K, and relaxed it. r²SCAN in our DFT code at 500 eV (PAW, Γ point, dipole correction) then relaxed it for up to 12 steps, towards 0.12 eV/Å. Atoms tagged 0 stayed where the potentials put them, and those tagged 2 moved as one body. The undoped stacks' and crystalline oxides' values were calculated beforehand in our DFT code, with the same PAW files. A threshold shift is the vacuum step of a blank, which is the same stack with a layer of HfO₂, less this stack's. The learned potential is poor for open 4f shells, so it melted La in place of Pm, and only the DFT relaxation tells the two apart. There Pm is trivalent, with its 4f electrons held in the core, so their levels are left out of the gap. The blank's layer has as many cations as this one. What HSE06 adds to the blank is taken from a blank with eight. No cell was tested for whether bonds still join the silica to the hafnia.", "check_against_measurements": "At this dose the method failed its check. With La, Al and Y, mean shifts from the blank were 0.37 V off, where predicting no shift gives 0.29, though the three came out in the measured order. From the stack with no layer, which wasn't the check's zero, they were 0.20 V off. The measured values were interpolated or scaled from other doses, and the other elements and quantities are unchecked at this one. No measured shift was compared for Pm.", "limits": "There is no silicon channel, gate metal or fixed charge, and the layer was put at the interface by hand. The potentials have no explicit long-range electrostatics. PET-MAD's energies favour large dipoles more than r²SCAN's do, so it probably exaggerates differences between layers. The slab's free faces can set its gap. The melt's height is fixed by an assumed volume for each oxide, which the added thickness mostly repeats.", "note": "This is one small glass. Its step scatters from glass to glass by 0.6 to 1.2 V, depending on the layer, so only the mean of many is a prediction. A state's shares are as our DFT code divides it among the atoms, and another division would give other shares.", "caution": "Some of these results are doubtful; see the notes after them.", "zero_of_the_shifts": "The blank only adds HfO₂ to HfO₂, which should shift nothing, yet its vacuum step lies 0.41 ± 0.05 V from that of the stack with no layer, for an unknown cause. So the zero of these shifts is unsure by about that much, and those from the blank were mostly more negative than the measured ones.", "threshold_shift_of_all_cells_V": {"mean": -0.833, "standard_error": 0.078, "cells": 128, "mean_from_the_stack_with_no_layer": -0.423}, "r2SCAN": {"vacuum_step_hafnia_less_silica_eV": -0.785, "slab_gap_eV": 3.998, "highest_filled_state_shares": {"Si": 0.0, "O": 0.94, "Hf": 0.04, "Pm": 0.01}, "lowest_empty_state_shares": {"Si": 0.0, "O": 0.41, "Hf": 0.48, "Pm": 0.1}, "threshold_shift_V": -0.82, "largest_force_left_eV_per_angstrom": 0.412, "dopants": {"Pm": {"effective_coordination_number": 5.68, "oxygen_bond_angstrom": 2.392, "share_of_its_oxygens_on_Si": 0.45, "share_of_its_oxygens_on_Hf": 0.57}}, "Si_O_Si_bridges": 39, "oxygens_on_one_Si": 18, "O_O_bonds": 0}, "structure_from_the_learned_potentials": {"cell_angstrom": [10.5, 10.5, 31.0], "elements": "Si Si Si O Si O Si O O O O Si Si Si Si O O Si O Si Si O O Si O Si O O Si O O Si O Si O Si Si O Si Si Si O O O O O O O O Si O O O O Si O O O O O O O O O O O O O O O O O O Hf Hf O O O O O O O O O Hf O O O O O O O O Hf O O O Hf O Hf O O Hf O Hf Hf Hf O O O Hf O O Hf Hf O O Hf O O Hf Hf O O O Hf Hf O O Hf Hf O Hf O O O O Hf Hf O O Hf O O O O O O Pm Pm O O O Pm O Pm O Pm O Pm O O Pm Pm O Pm O O Pm Pm O O O Pm", "tags": "101111000111011101011101101001101000010001110000010101001001000001010111211112112111222122212111221211221122222222112222112121111211212112121221111111111111111111111111111111", "positions_angstrom": [[1.655, 10.108, 10.6], [4.583, 10.281, 6.294], [4.454, 7.197, 10.57], [0.698, 0.799, 11.372], [6.036, 6.482, 16.36], [8.53, 4.139, 10.208], [7.96, 3.932, 8.68], [3.571, 0.845, 5.536], [2.392, 4.998, 7.798], [3.062, 6.485, 14.261], [5.798, 6.617, 9.883], [8.414, 8.682, 11.804], [2.43, 1.911, 6.053], [5.669, 9.663, 11.331], [5.19, 2.239, 10.692], [2.804, 0.604, 9.926], [4.439, 0.126, 7.897], [0.041, 7.657, 15.602], [9.932, 1.533, 7.552], [7.975, 3.485, 11.583], [9.573, 0.94, 11.416], [4.27, 6.719, 12.072], [4.771, 2.489, 9.075], [10.107, 2.443, 15.887], [5.489, 0.657, 10.76], [3.667, 1.329, 8.699], [5.552, 9.622, 12.924], [2.744, 3.464, 5.625], [8.448, 7.494, 6.851], [9.642, 6.854, 16.679], [9.809, 3.996, 15.578], [3.612, 7.319, 6.581], [3.157, 6.489, 9.873], [7.721, 10.218, 6.113], [0.664, 5.128, 5.932], [2.115, 6.365, 8.63], [6.062, 6.389, 8.32], [7.586, 4.452, 12.797], [2.249, 4.91, 6.173], [8.604, 1.15, 8.406], [9.87, 1.815, 5.949], [6.601, 2.899, 11.016], [0.694, 9.373, 9.446], [4.574, 8.795, 10.481], [9.361, 3.34, 5.611], [0.924, 1.578, 5.484], [7.606, 2.42, 8.221], [9.434, 7.773, 8.129], [8.337, 8.736, 5.811], [10.325, 7.991, 9.437], [4.711, 6.505, 7.459], [4.17, 2.826, 11.782], [7.852, 10.403, 7.725], [8.987, 10.188, 12.283], [9.651, 4.77, 6.355], [9.295, 4.494, 7.927], [0.739, 6.618, 9.461], [6.132, 10.405, 5.767], [3.072, 6.178, 5.525], [7.127, 9.045, 10.897], [4.128, 8.732, 5.995], [7.008, 7.414, 7.545], [8.808, 6.131, 6.021], [6.715, 4.896, 8.309], [2.352, 7.602, 7.591], [1.208, 2.081, 15.64], [8.712, 0.802, 5.369], [2.045, 8.97, 11.647], [2.51, 1.845, 7.68], [8.962, 0.849, 9.93], [8.149, 7.932, 13.178], [9.507, 7.924, 10.848], [8.72, 1.728, 25.557], [2.263, 8.324, 18.081], [6.204, 10.148, 21.075], [3.871, 8.813, 16.969], [3.188, 9.905, 19.555], [8.689, 3.479, 23.603], [9.7, 9.064, 15.372], [1.295, 10.219, 17.48], [1.035, 8.714, 25.631], [2.285, 5.556, 21.322], [4.742, 8.776, 21.923], [7.221, 5.327, 16.518], [4.844, 5.216, 24.087], [8.723, 8.72, 25.567], [8.687, 10.467, 23.611], [7.468, 0.188, 17.351], [5.964, 3.47, 23.791], [3.474, 1.721, 25.569], [8.692, 6.978, 23.602], [0.572, 7.91, 19.306], [0.719, 6.973, 23.802], [0.082, 3.588, 21.171], [1.986, 2.94, 20.725], [9.914, 5.4, 21.945], [3.475, 8.711, 25.557], [7.433, 6.969, 25.183], [10.008, 1.814, 22.055], [10.1, 5.224, 24.088], [4.944, 5.305, 21.954], [9.406, 10.345, 19.354], [7.428, 3.474, 25.183], [3.44, 6.95, 23.609], [0.601, 7.0, 21.027], [9.5, 10.453, 21.329], [10.1, 8.719, 24.1], [3.434, 10.473, 23.612], [3.435, 3.461, 23.603], [3.473, 5.207, 25.563], [10.1, 1.722, 24.095], [1.033, 1.722, 25.626], [1.03, 5.222, 25.621], [7.431, 10.471, 25.191], [5.332, 10.082, 17.478], [1.962, 6.36, 17.481], [0.712, 3.472, 23.805], [2.184, 10.468, 25.201], [6.284, 8.717, 25.615], [0.713, 10.469, 23.817], [3.796, 3.468, 21.403], [3.752, 6.947, 21.413], [6.279, 5.22, 25.613], [9.327, 3.062, 19.827], [8.72, 5.228, 25.554], [2.453, 5.187, 19.007], [2.745, 10.104, 21.449], [4.488, 1.568, 21.749], [4.228, 4.091, 19.607], [2.183, 6.964, 25.194], [0.799, 10.426, 15.579], [2.152, 8.214, 21.676], [4.843, 1.721, 24.093], [10.073, 8.54, 21.956], [6.281, 1.727, 25.616], [7.603, 8.872, 21.442], [6.084, 9.482, 19.294], [4.851, 8.715, 24.091], [8.259, 1.511, 18.739], [5.959, 10.471, 23.807], [6.582, 7.929, 16.907], [2.184, 3.468, 25.192], [5.965, 6.966, 23.792], [4.356, 1.278, 17.813], [1.787, 4.328, 13.093], [1.043, 0.241, 20.922], [2.478, 3.695, 17.664], [2.262, 10.45, 14.299], [7.576, 10.06, 14.719], [3.939, 8.708, 14.523], [9.496, 1.165, 15.059], [1.477, 8.322, 15.934], [3.933, 3.514, 14.845], [2.028, 4.901, 15.582], [5.99, 6.608, 14.701], [1.734, 6.552, 12.371], [0.511, 5.103, 19.605], [2.091, 1.488, 18.606], [7.142, 3.073, 18.246], [8.502, 8.465, 18.318], [3.436, 7.057, 19.456], [7.602, 1.016, 20.725], [7.556, 6.53, 21.611], [5.096, 3.478, 17.296], [8.273, 6.493, 19.552], [8.407, 5.821, 14.45], [9.045, 2.328, 12.075], [4.698, 5.769, 16.897], [9.017, 4.732, 18.077], [4.91, 4.923, 13.364], [5.54, 10.273, 15.481], [9.814, 2.198, 17.474], [0.174, 6.704, 14.293], [2.499, 2.197, 13.322]]}, "structure_after_r2SCAN": {"cell_angstrom": [10.5, 10.5, 31.0], "elements": "Si Si Si O Si O Si O O O O Si Si Si Si O O Si O Si Si O O Si O Si O O Si O O Si O Si O Si Si O Si Si Si O O O O O O O O Si O O O O Si O O O O O O O O O O O O O O O O O O Hf Hf O O O O O O O O O Hf O O O O O O O O Hf O O O Hf O Hf O O Hf O Hf Hf Hf O O O Hf O O Hf Hf O O Hf O O Hf Hf O O O Hf Hf O O Hf Hf O Hf O O O O Hf Hf O O Hf O O O O O O Pm Pm O O O Pm O Pm O Pm O Pm O O Pm Pm O Pm O O Pm Pm O O O Pm", "tags": "101111000111011101011101101001101000010001110000010101001001000001010111211112112111222122212111221211221122222222112222112121111211212112121221111111111111111111111111111111", "positions_angstrom": [[1.658, 10.115, 10.599], [4.583, 10.281, 6.294], [4.436, 7.212, 10.518], [0.708, 0.77, 11.397], [6.14, 6.719, 16.07], [8.464, 4.229, 10.21], [7.96, 3.932, 8.68], [3.571, 0.845, 5.536], [2.392, 4.998, 7.798], [3.01, 6.544, 14.182], [5.786, 6.594, 9.885], [8.375, 8.789, 11.71], [2.43, 1.911, 6.053], [5.627, 9.641, 11.201], [5.268, 2.242, 10.667], [2.771, 0.629, 9.91], [4.439, 0.126, 7.897], [0.01, 7.804, 15.244], [9.932, 1.533, 7.552], [7.969, 3.475, 11.56], [9.604, 1.018, 11.408], [4.21, 6.828, 12.029], [4.771, 2.489, 9.075], [10.046, 2.621, 15.506], [5.272, 0.637, 10.768], [3.667, 1.329, 8.699], [5.557, 9.485, 12.773], [2.744, 3.464, 5.625], [8.448, 7.494, 6.851], [9.727, 6.962, 16.363], [9.789, 4.185, 15.162], [3.612, 7.319, 6.581], [3.159, 6.445, 9.856], [7.721, 10.218, 6.113], [0.664, 5.128, 5.932], [2.115, 6.365, 8.63], [6.062, 6.389, 8.32], [7.412, 4.429, 12.724], [2.249, 4.91, 6.173], [8.604, 1.15, 8.406], [9.87, 1.815, 5.949], [6.808, 2.557, 10.932], [0.718, 9.392, 9.416], [4.56, 8.788, 10.302], [9.361, 3.34, 5.611], [0.924, 1.578, 5.484], [7.606, 2.42, 8.221], [9.434, 7.773, 8.129], [8.337, 8.736, 5.811], [10.335, 8.026, 9.422], [4.711, 6.505, 7.459], [4.404, 2.999, 11.784], [7.852, 10.403, 7.725], [8.9, 10.293, 12.246], [9.651, 4.77, 6.355], [9.295, 4.494, 7.927], [0.745, 6.645, 9.467], [6.132, 10.405, 5.767], [3.072, 6.178, 5.525], [7.122, 9.138, 10.743], [4.128, 8.732, 5.995], [7.008, 7.414, 7.545], [8.808, 6.131, 6.021], [6.715, 4.896, 8.309], [2.352, 7.602, 7.591], [1.161, 2.3, 15.204], [8.712, 0.802, 5.369], [2.074, 8.944, 11.604], [2.51, 1.845, 7.68], [9.014, 0.878, 9.916], [8.085, 8.045, 13.084], [9.49, 8.006, 10.811], [8.637, 2.062, 25.205], [2.199, 8.344, 17.543], [5.728, 10.654, 20.508], [3.866, 9.015, 16.666], [3.569, 10.774, 19.82], [8.606, 3.813, 23.25], [9.669, 9.232, 15.234], [1.434, 10.443, 17.156], [0.952, 9.048, 25.278], [2.136, 5.861, 20.885], [4.641, 9.013, 21.59], [7.414, 5.697, 16.237], [4.761, 5.551, 23.734], [8.64, 9.055, 25.214], [8.604, 10.802, 23.258], [7.433, 0.398, 16.874], [5.881, 3.804, 23.438], [3.391, 2.055, 25.217], [8.609, 7.313, 23.249], [0.526, 8.207, 18.753], [0.636, 7.307, 23.449], [-0.062, 3.85, 20.805], [1.891, 3.232, 20.394], [9.875, 5.678, 21.587], [3.392, 9.046, 25.205], [7.35, 7.304, 24.831], [9.851, 2.091, 21.689], [10.016, 5.559, 23.736], [4.75, 5.635, 21.608], [9.197, 10.576, 18.968], [7.345, 3.808, 24.831], [3.357, 7.284, 23.257], [0.366, 7.248, 20.477], [9.144, 10.786, 20.928], [10.017, 9.054, 23.748], [3.351, 10.808, 23.26], [3.352, 3.795, 23.251], [3.39, 5.542, 25.211], [10.017, 2.056, 23.743], [0.95, 2.057, 25.273], [0.947, 5.556, 25.269], [7.348, 10.806, 24.839], [5.33, 10.352, 17.042], [1.948, 6.42, 17.025], [0.629, 3.806, 23.452], [2.101, 10.802, 24.848], [6.201, 9.052, 25.262], [0.63, 10.804, 23.465], [3.726, 3.811, 21.106], [3.586, 7.275, 21.052], [6.196, 5.555, 25.26], [9.208, 3.323, 19.43], [8.637, 5.563, 25.201], [2.356, 5.354, 18.679], [2.413, 10.391, 21.331], [4.623, 2.083, 21.549], [4.144, 4.328, 19.253], [2.1, 7.298, 24.841], [0.818, 10.632, 15.299], [1.921, 8.471, 21.251], [4.76, 2.056, 23.74], [9.756, 8.779, 21.464], [6.198, 2.061, 25.264], [7.288, 9.565, 21.214], [5.999, 9.685, 18.867], [4.768, 9.05, 23.738], [8.151, 1.792, 18.259], [5.876, 10.805, 23.454], [6.689, 8.243, 16.384], [2.101, 3.802, 24.839], [5.882, 7.3, 23.44], [4.356, 1.512, 17.513], [1.954, 4.376, 12.918], [0.865, 0.51, 20.447], [2.368, 3.805, 17.399], [2.348, 10.631, 14.08], [7.521, 10.121, 14.517], [3.883, 8.837, 14.269], [9.456, 1.286, 14.769], [1.464, 8.496, 15.505], [3.916, 3.635, 14.823], [1.875, 4.864, 15.297], [5.998, 6.651, 14.429], [1.81, 6.584, 12.283], [0.39, 5.366, 19.182], [2.178, 1.655, 18.449], [7.107, 3.368, 17.677], [8.598, 8.729, 17.807], [3.27, 7.342, 19.062], [7.297, 1.393, 20.121], [7.557, 7.414, 21.257], [4.963, 3.739, 17.097], [8.519, 6.97, 19.29], [8.372, 5.927, 14.178], [9.182, 2.455, 12.034], [4.902, 6.047, 16.802], [8.967, 4.994, 17.781], [4.802, 5.078, 13.31], [5.418, 10.521, 15.07], [9.798, 2.463, 17.105], [0.096, 6.872, 13.914], [2.766, 2.292, 13.301]]}, "notes_on_the_results": {"known_limit": "Where our DFT code holds a lanthanide's 4f shell in the core, it uses pslibrary's PAW files with an added f projector. That projector was set by agreement with VASP, so a repeat in VASP isn't wholly independent. "}, "run_times": ["melt and quench of 2 cells with the learned potential PET-MAD, 64 runs (174 atoms): 4,081 to 6,000 s each on 4 vCPUs (AMD EPYC).", "r²SCAN relaxation in our DFT code, 128 runs (174 atoms): 169 to 997 s each on 16 vCPUs (AMD EPYC, Intel Xeon).", "HSE06 single point in our DFT code, 4 runs (174 atoms): 548 to 1,548 s each on 16 vCPUs (AMD EPYC, Intel Xeon)."]}